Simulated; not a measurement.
{"formula": "UHTeI", "space_group": "R3m", "property": "Bader charges", "method": {"name": "r²SCAN+rVV10, with Bader's analysis of the density", "program": "our DFT code", "known_error": "In our tests on over 100 crystals, our DFT code's and VASP's mean charges of an element differed by 0.01 e in the median, and by about 0.3 e at most, in perchlorates, where our DFT code's match a calculation with all the electrons."}, "notes": ["A Bader charge is not an oxidation state: in a salt it's usually smaller, and in an alloy it also counts how the atoms share the space.", "Our own script averages the atoms' charges, and gives any maximum of the density on a bond between two like atoms of a non-metal or metalloid to those atoms.", "Electrons between the atoms, as in an electride, count as an atom's unless the density has a maximum there.", "The values leave out spin–orbit coupling.", "The remaining notes are on the crystal's structure and ground state.", "A partly filled 5f shell has several states in r²SCAN, and a calculation can end in one that is up to 0.1 eV per atom above the lowest, with another gap and another ranking of the magnetic orders. In our tests, r²SCAN's volumes for metals with moments on uranium ran from 4% too small to 7% too large.", "DFT can miss strong correlation in the 5f bands of uranium, so the real states at the Fermi level may be quite different.", "r²SCAN+rVV10 can give a metal moments that are too large, or that the real one lacks, and can choose the wrong order."], "caution": "The crystal's structure or ground state is in some doubt; see the notes after the results.", "structure": {"cell": {"a": 3.982, "c": 22.753}, "sites": [["U", "3a", 0, 0, 0], ["H", "3a", 0, 0, 0.3299], ["Te", "3a", 0, 0, 0.7556], ["I", "3a", 0, 0, 0.5709]], "relaxed_in": "r²SCAN+rVV10", "starting_structure": "a calculated one from the Alexandria database"}, "values": {"mean_charges_e": {"U": 1.78, "H": -0.57, "Te": -0.71, "I": -0.5}, "mean_basin_volumes_Å3": {"U": 20.1, "H": 6.8, "Te": 38.8, "I": 38.4}}, "ground_state": {"method": "r²SCAN+rVV10", "program": "our DFT code", "energy_above_hull_meV_per_atom": 6, "magnetic_order": "antiferromagnetic", "kind_of_order_is_decided_in_this_method": false}, "notes_on_the_results": {"notes": ["The remaining notes are on the crystal's structure and ground state.", "The ground state's moments on uranium are the spins alone, without the orbital moments that spin–orbit coupling brings. The real moments on uranium, and their order, may be quite different, and in many such metals they vanish.", "The magnetic order is undecided, since the lowest states are too close to rank with confidence.", "The ground state's bands, in r²SCAN+rVV10, touch or overlap only slightly, and that functional can close a real gap.", "Spin–orbit coupling takes the ground state's density of states at the Fermi level from 0.08 to 0.06 per eV per atom."]}, "run_times": {"this_property": ["Our DFT code, r²SCAN+rVV10 single point with Bader charges (8 atoms, 1,323 k-points, spin-polarised): 78 s on 16 vCPUs (AMD EPYC)."]}}